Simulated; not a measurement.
{"material": "amorphous Zr₅₉Y₃₁Ta₁₀ oxide", "nominal_atomic_percent": {"O": 65.46, "Ta": 3.45, "Y": 10.71, "Zr": 20.38}, "how_its_cells_were_made": "The learned potential PET-MAD-S 1.6 cooled 6 melts of about 99 atoms (starting temperature 3900 to 4400 K) at 90 to 290 K/ps, with its pressure corrected to DFT's, to 45% of their starting temperature, and then to 300 K in a few ps. VASP, in r²SCAN+rVV10 without spin, then relaxed each glass's atoms and volume at 0 K. Springs kept the hot anions from pairing. So fast a quench leaves more disorder than a real glass has, and the composition may really crystallise or unmix.", "cells": 6, "density": {"method": "The volume that VASP's r²SCAN+rVV10 gave after the learned potential's quench.", "known_error": "It was 4% from the measured density (root mean square) in 45 oxide glasses and dense films.", "g_per_cm3": 5.77}, "thermal_conductivity": {"method": "Calculated by the harmonic theory of Allen and Feldman, in r²SCAN+rVV10 without spin, by our plane-wave PAW DFT code. That relaxed each cell's atoms again at its volume, to 0.003 eV/Å, and found its force constants by perturbation theory, at 500 eV and Γ. They were interpolated to 4×4×4 wavevectors, with the long-ranged forces of the Born charges. A mode's diffusivity sums its couplings to the others by the heat flux, and we gave that sum's delta function a Gaussian's standard deviation of 1.1 meV, which is four spacings of the lower half of the modes. The modes have Bose–Einstein statistics, and the structure is frozen at every temperature. Anharmonicity, the long free paths of sound waves, any electrons' heat and a film's interfaces are left out.", "known_error": "It usually reads low, and it failed its check on films. For about 55 bulk oxide glasses at room temperature, it gave a median 0.8 of the measured value, and 0.65 to 1.1 for eight in ten. About a quarter of those were measured as diffusivities, which we multiplied by our own heat capacities. For 19 oxide and nitride films the median was 0.8 too, but that range was 0.5 to 1.6, and it predicted the changes between one laboratory's films no better than assuming none. In–Zn and In–Ga–Zn oxides read 0.45 to 0.75, and no oxide of Hf or Zr could be checked. Other temperatures are nearly unchecked, and the cold values can be much lower still, as Si₃N₄'s was at 100 K.", "numerical_tests": "In tests on three to fourteen oxide cells each, other k-points, a higher cutoff or HSE06 moved the value at 300 K by under 2%. Twice the atoms moved Al₂O₃'s by 2%, and SiO₂'s by −1 ± 8%. VASP's force constants, with our own sum, agreed within 3% in two cells.", "cautions": ["Some of these results are doubtful; see the notes after them."], "at_300_k_w_per_m_k": 0.969, "its_standard_error_over_the_cells": 0.02, "by_cell_at_300_k_w_per_m_k": {"1": 0.938, "2": 0.949, "3": 1.02, "4": 1.02, "5": 0.946, "6": 0.938}, "thermal_diffusivity_at_300_k_mm2_per_s": 0.393, "by_temperature_w_per_m_k": {"100 K": 0.478, "150 K": 0.673, "200 K": 0.81, "250 K": 0.904, "300 K": 0.969, "400 K": 1.05, "500 K": 1.09, "600 K": 1.12}, "notes_on_the_results": {"cautions": ["In cell 5, the Bragg reflections are near or over our limit for a glass, so there may be some crystalline order.", "In cell 3, some interpolated modes away from Γ are imaginary, and are left out."]}}, "minimum_thermal_conductivity": {"method": "Cahill and Pohl's formula, for comparison, with the speeds of sound from Voigt's averages of VASP's r²SCAN+rVV10 elastic constants. For those a learned potential proposed how the ions follow a strain.", "known_error": "For about 75 oxides and nitrides, the value at 300 K was a median 1.0 times the measured one, and 0.7 to 1.6 for eight in ten. Such cells' Young's moduli average about a fifth under the measured ones, so the speeds are probably a tenth low.", "longitudinal_and_transverse_speeds_km_per_s": [5.66, 2.9], "at_300_k_w_per_m_k": 1.0, "at_high_temperature_w_per_m_k": 1.2}, "thermodynamics": {"method": "Our harmonic sums over the same r²SCAN+rVV10 modes of our DFT code, at constant volume.", "known_error": "They weren't checked against measurements. They leave out anharmonicity, expansion, the glass transition and the configurational entropy.", "heat_capacity_j_per_g_k": {"100 K": 0.17, "150 K": 0.265, "200 K": 0.338, "250 K": 0.39, "300 K": 0.428, "400 K": 0.475, "500 K": 0.501, "600 K": 0.517}, "vibrational_entropy_at_300_k_j_per_k_and_mole_of_atoms": 19.5, "zero_point_energy_mev_per_atom": 66.2}, "vibrations": {"method": "Our sums over the same harmonic r²SCAN+rVV10 modes and Allen–Feldman diffusivities of our DFT code, with the cells pooled. A participation ratio is 1 where all atoms share a mode's energy equally.", "known_error": "They weren't checked against measurements. In four cells of various glasses, VASP's wavenumbers agreed within about 5 cm⁻¹ (root mean square). So small a cell describes the lowest band poorly, and overstates a localised mode's participation ratio.", "columns": ["per cent of the modes", "their mean diffusivity in mm²/s", "per cent of the conductivity at 300 K", "their mean participation ratio at Γ", "per cent of the infrared intensity at Γ, by the Born charges of every cell"], "by_wavenumber_per_cm": {"0 to 50": [1.2, 1.228, 4.8, 0.2, 0.2], "50 to 100": [5.9, 0.6, 11.6, 0.26, 0.8], "100 to 150": [9.4, 0.501, 15.2, 0.3, 1.9], "150 to 200": [9.5, 0.469, 13.9, 0.36, 3.9], "200 to 250": [9.3, 0.405, 11.4, 0.42, 7.3], "250 to 300": [9.1, 0.346, 9.1, 0.44, 12.8], "300 to 350": [8.3, 0.311, 7.0, 0.42, 15.6], "350 to 400": [7.8, 0.315, 6.3, 0.39, 14.4], "400 to 450": [7.7, 0.309, 5.6, 0.37, 13.0], "450 to 500": [7.4, 0.287, 4.7, 0.34, 9.6], "500 to 550": [6.4, 0.282, 3.6, 0.31, 7.4], "550 to 600": [5.2, 0.29, 2.7, 0.3, 5.3], "600 to 650": [3.7, 0.264, 1.6, 0.27, 2.6], "650 to 700": [3.2, 0.27, 1.3, 0.26, 2.2], "700 to 750": [2.9, 0.24, 0.9, 0.2, 1.4], "750 to 800": [2.0, 0.128, 0.3, 0.12, 0.9], "800 to 850": [0.7, 0.037, 0.0, 0.05, 0.3], "850 to 900": [0.3, 0.011, 0.0, 0.04, 0.2], "900 to 950": [0.1, 0.064, 0.0, 0.02, 0.2]}}, "dielectric_response": {"method": "Perturbation theory in r²SCAN+rVV10 by our DFT code, on a shifted 2×2×2 mesh, with the ions' part from the harmonic modes at Γ. One soft mode can dominate that part in a cell, so these are medians over every cell.", "known_error": "These weren't themselves checked against measurements. In 356 oxide cells both constants were a median 2% above those of a method in VASP, whose static constant erred by about 25% against measured oxides. That one was 1.6 to 1.8 times too high for five of nine films with much La or Zr, and only 0.4 to 0.6 of the four highest measured constants, those of Nb₂O₅, SrTa₂O₆, LaLuO₃ and a bismuth borate.", "electronic_dielectric_constant": 4.44, "static_dielectric_constant": 23.6, "mean_born_charges_e": {"O": -2.53, "Ta": 5.94, "Y": 3.93, "Zr": 5.05}}, "notes_on_the_results": {"remarks": ["2 of the 6 melts showed Bragg peaks at first, and ended amorphous only when cooled again, faster."]}, "run_times": ["r²SCAN+rVV10 relaxation, perturbation theory with a field and Allen–Feldman sums in our DFT code, 6 runs (98 to 101 atoms): 474 to 570 s each on 16 vCPUs (AMD EPYC)."]}